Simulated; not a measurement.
{"formula": "C18H12O4S4", "space_group": "P-1", "property": "effective masses", "method": {"name": "r²SCAN+rVV10 without spin–orbit coupling or phonons, as the bare bands' conductivity masses, averaged over each edge's carriers at 300 K", "program": "The DFT code and BoltzTraP2 26.3.1", "known_error": "We have no test on crystals of molecules, whose masses depend strongly on the functional, and whose real carriers often hop as small polarons."}, "notes": ["A carrier's mass is the harmonic mean over directions.", "The distance to the next band is the least at one k-point, among the states within 0.1 eV of the edge.", "Coordinates of k are in the reciprocal axes of the conventional cell.", "The remaining notes are on the crystal's structure and ground state.", "In a crystal of molecules, the gap in r²SCAN+rVV10 was typically 35 to 45% narrower than by G₀W₀ in our tests."], "values": {"electron_mass_mₑ": 2.9, "electron_masses_by_direction_mₑ": {"at 3° from [110]": 1.4, "at 15° from [1−10]": 3.4, "at 7° from the normal to the ab plane": 21}, "electron_density_of_states_mass_mₑ": 4.3, "effective_density_of_conduction_states_at_300_K_per_cm3": 2.2e+20, "conduction_bottom_at": "zone-boundary point k = (0.5, 0, −0.5)", "distance_to_the_next_conduction_band_eV": 0.33, "hole_mass_mₑ": 2.5, "hole_masses_by_direction_mₑ": {"at 6° from b": 0.96, "at 18° from [1−11]": 7.6, "at 23° from [10−1]": 31}, "hole_density_of_states_mass_mₑ": 4.4, "effective_density_of_valence_states_at_300_K_per_cm3": 2.3e+20, "valence_top_at": "zone-boundary point k = (0.5, 0.5, 0.5)", "distance_to_the_next_valence_band_eV": 0.49}, "structure": {"cell": {"a": 6.011, "b": 7.167, "c": 10.458, "alpha": 73.2, "beta": 86.38, "gamma": 69.71}, "sites": [["C", "2i", 0.0399, 0.395, 0.1778], ["C", "2i", 0.0604, 0.1825, 0.2089], ["C", "2i", 0.0947, 0.8907, 0.852], ["C", "2i", 0.2128, 0.4248, 0.2395], ["C", "2i", 0.2533, 0.0522, 0.2957], ["C", "2i", 0.3387, 0.8314, 0.3635], ["C", "2i", 0.3976, 0.4935, 0.5339], ["C", "2i", 0.4186, 0.7835, 1.0033], ["C", "2i", 0.4297, 0.3006, 0.6296], ["H", "2i", 0.0949, 0.4796, 0.8898], ["H", "2i", 0.2359, 0.5702, 0.2327], ["H", "2i", 0.2929, 0.2561, 0.6898], ["H", "2i", 0.3193, 0.8814, 0.0648], ["H", "2i", 0.4637, 0.3638, 0.935], ["H", "2i", 0.482, 0.1364, 0.0689], ["O", "2i", 0.0776, 0.0709, 0.8338], ["O", "2i", 0.2595, 0.7305, 0.9353], ["S", "2i", 0.161, 0.7201, 0.4763], ["S", "2i", 0.4019, 0.1951, 0.3363]], "relaxed_in": "r²SCAN+rVV10", "starting_structure": "a measured one from the Crystallography Open Database"}, "ground_state": {"method": "r²SCAN+rVV10", "program": "dft", "energy_above_hull_meV_per_atom": 232, "magnetic_order": "none"}, "run_times": {"this_property": ["r²SCAN+rVV10 single point with band energies, 6 runs (38 atoms, 24 k-points): from 8 s (bands at 1 k-point) to 38 s (bands at 271 k-points) on 16 vCPUs (Intel Xeon), summing to 2.4 min.", "BoltzTraP2, band interpolation and Boltzmann transport (38 atoms, 3 bands, 605 irreducible k-points): 5 s on 4 vCPUs (Intel Xeon).", "Together these used 39 vCPU-minutes."]}}